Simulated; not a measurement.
{"formula": "AgRh2Se4", "space_group": "Fd-3m", "property": "relaxed structure and formation energy", "method": {"name": "r²SCAN", "program": "dft", "known_error": "On compounds other than oxides and halides in our tests, it missed measured formation enthalpies by 0.06 eV per atom and volumes by 1.6% on average. Its competing phases and elements may have used any of our builds. Put on one zero, their energies agreed within 0.13 meV per atom in nine of ten, but about one magnetic run in fifty ended in another state."}, "notes": ["A learned potential took the relaxation's first steps, and DFT finished it. No distortion of lower symmetry was looked for, except any that an order of spins or orbitals brings, so the crystal may be unstable against one.", "The hull is built from a list of measured and predicted phases of these elements, in the same method. Most of those were relaxed by a learned potential and then loosely by DFT, which in a few left the potential's cell as it was.", "In our tests the cohesive energies of 22 transition metals missed by 0.4 eV per atom on average, and a compound carries its elements' errors in proportion.", "The states at the Fermi level are averaged over about 0.1 eV.", "The formation energy is relative to fcc Ag, fcc Rh and trigonal Se.", "Our list of phases has no other structure of this formula, so none was compared."], "structure": {"origin_choice": 2, "cell": {"a": 10.58}, "sites": [["Ag", "8a", 0.125, 0.125, 0.125], ["Rh", "16d", 0.5, 0.5, 0.5], ["Se", "32e", 0.2654, 0.2654, 0.2654]], "relaxed_in": "r²SCAN", "before_relaxation": {"source": "a calculated one from the Open Quantum Materials Database", "space_group": "Fd-3m", "origin_choice": 2, "cell": {"a": 10.659}, "sites": [["Ag", "8a", 0.125, 0.125, 0.125], ["Rh", "16d", 0.5, 0.5, 0.5], ["Se", "32e", 0.2657, 0.2657, 0.2657]]}}, "values": {"formation_energy_eV_per_atom": -0.437, "energy_above_hull_meV_per_atom": 6, "cohesive_energy_eV_per_atom": 3.85, "band_gap_eV": 0.0, "states_at_fermi_level_per_eV_per_atom": 0.74, "unenhanced_sommerfeld_coefficient_mJ_per_K2_per_mol_of_atoms": 1.74, "density_g_per_cm3": 7.06, "volume_Å3_per_atom": 21.15, "magnetic_order": "none", "dimensions_of_bonding": 3, "is_polar": false, "nearest_neighbours_Å": {"Rh–Se": 2.49, "Ag–Se": 2.57}, "neighbours": {"Ag": "4 Se at 2.57 Å [AgSe₄ tetrahedron]", "Rh": "6 Se at 2.49 Å [RhSe₆ octahedron, angles 82 to 98°]", "Se": "3 Rh at 2.49 Å and 1 Ag at 2.57 Å"}, "shortest_distances_of_other_pairs_Å": {"Rh–Rh": 3.74}, "lowest_mixture_of_other_formulas": [{"formula": "RhSe2", "space_group": "Pnma", "share_of_atoms": 0.857, "formation_energy_eV_per_atom": -0.517, "structure_is_from": "the Materials Project"}, {"formula": "Ag", "share_of_atoms": 0.143}], "energy_above_that_mixture_meV_per_atom": 6}, "notes_on_the_results": {"notes": ["Through its 4 Se, Ag shares corners with 12 Rh. Through its 6 Se, Rh shares edges with 6 Rh, and corners with 6 Ag.", "The relaxed crystal is itself among the listed phases, one built by analogy with a form of CuRh₂Se₄.", "No lower state came from starting with parallel or opposed spins. The first, coarse run had moments, which died in the relaxation."]}, "run_times": {"relaxation_and_ground_state": ["The learned potential PET-MAD, first guess at the structure, which DFT may not use (14 atoms): 16 s on 4 vCPUs (AMD EPYC).", "r²SCAN single point, 7 runs (14 atoms): from 10 s (5×5×5 k-mesh, light settings) to 29 s (7×7×7 k-mesh) on 4 vCPUs (Intel Xeon), summing to 1.9 min.", "r²SCAN single point, 3 runs (spin-polarised, light settings): from 12 s (14 atoms, 5×5×5 k-mesh) to 33 s (28 atoms, 64 k-points) on 16 vCPUs (Intel Xeon), summing to 74 s.", "r²SCAN relaxation, 2 runs (14 atoms, 5×5×5 k-mesh, spin-polarised, 4 steps): 16 to 18 s each on 16 vCPUs (Intel Xeon).", "r²SCAN single point with band energies (14 atoms, 6×6×6 k-mesh, bands at 47 k-points): 13 s on 16 vCPUs (Intel Xeon).", "Together these used 41 vCPU-minutes."]}}